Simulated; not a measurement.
{"formula": "Rb12Au6O", "space_group": "R-3", "property": "Mössbauer parameters", "of": {"nucleus": "197Au"}, "method": {"name": "r²SCAN", "program": "dft", "known_error": "Those of linear gold(I) were 11 to 38% too small, and those of square-planar gold(III) up to 1.9 mm/s off, most of all where the measured one is near zero."}, "notes": ["Spin–orbit coupling is left out, which can move the gradients at and beside Au. In our tests it moved some heavy elements' by next to nothing, and Bi's in Bi₂Se₃ by over half.", "The line was fitted to shifts from −1.47 to +2.45 mm/s, so one outside that range may be further off."], "structure": {"cell": {"a": 14.704, "c": 13.698}, "sites": [["Rb", "18f", 0.0344, 0.2162, 0.3967], ["Rb", "18f", 0.0555, 0.1793, 0.8897], ["Au", "18f", 0.0502, 0.4399, 0.3122], ["O", "3a", 0, 0, 0]], "relaxed_in": "r²SCAN", "starting_structure": "a calculated one from the Alexandria database"}, "values": {"sites": {"Au": {"isomer_shift_mm_per_s": null, "quadrupole_splitting_mm_per_s": -0.5, "Vzz_1e21_V_per_m2": -4.65, "asymmetry": 0.3, "Vzz_axis": "at 77° to its shortest bond (to Rb)"}}}, "ground_state": {"method": "r²SCAN", "program": "dft", "energy_above_hull_meV_per_atom": 56, "magnetic_order": "none"}, "notes_on_the_results": {"notes": ["The parameters are for atoms at rest. Velocities are for the γ ray of 77.3 keV. The splitting has the sign of eQVzz, for the ground level's tabulated quadrupole moment Q of +547 mb (Stone, IAEA, INDC(NDS)-0833, 2021).", "At Au the isomer shift comes out as +7.80 mm/s.", "By Löwdin's projections in the DFT code, Au's d orbitals hold 9.96 electrons, and dxy + dx²−y² − (dxz + dyz)/2 − dz² is 0.00, with z along the axis of Vzz. These counts move charge from anions to cations, so they compare only between sites with like neighbours, and to about 0.03 electron. A positive imbalance makes Vzz more positive, but uneven p orbitals, which aren't counted, often outweigh it.", "The isomer shift is against a source in Pt, from the density at the nucleus by a straight line that is fitted to the measured shifts of 12 sites. It misses those by nearly a fifth of their range, so the shift isn't given as a value."]}, "run_times": {"this_property": ["r²SCAN single point with electric field gradients (19 atoms, 250 k-points): 76 s on 16 vCPUs (Intel Xeon).", "r²SCAN single point with electric field gradients on a coarser k-mesh as a check (19 atoms, 5×5×5 k-mesh): 48 s on 4 vCPUs (Intel Xeon).", "r²SCAN single point (19 atoms, 5×5×5 k-mesh): 47 s on 16 vCPUs (Intel Xeon).", "Together these used 36 vCPU-minutes."]}}